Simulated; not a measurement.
{"formula": "HoCo2In", "space_group": "Pmma", "property": "surface energy and work function", "of": {"face": "(0 0 1)", "termination": "In, with Ho at 0.47 Å beneath it as cut"}, "method": {"name": "r²SCAN on a slab", "program": "our DFT code", "known_error": "In our r²SCAN tests on four faces of Fe and Ni, work functions were 0.25 to 1.0 eV too low, and Fe's mean surface energy matched measurement; other magnets' are untested."}, "notes": ["The slab was started in the crystal's magnetic order, and no other was tried at the face.", "The surface stress is rough: in our test on one face of a metal, it went from 0.8 to 1.9 N/m with the mesh and the thickness.", "The moments are sizes, for each element's outermost atoms, however deep those lie. Each is within a sphere whose radius is about 0.4 of its atom's shortest bond, so a change in that bond at the face changes the value by that alone.", "The cut breaks 20.3 Ho–In (3.27 Å) and 10.1 In–In (3.26 Å) bonds per nm², for the two new faces together.", "The slab is bare and stoichiometric. A learned potential (PET-OMat) chose its cut and starting positions, from which r²SCAN relaxed it. A reconstruction may have been missed, and no other thickness was tried.", "The remaining notes are on the crystal's structure and ground state.", "Ho is calculated as trivalent, with its 4f electrons held in the core, so their moment and levels are left out. Its PAW file is pslibrary's, regenerated with an added f projector that was set by agreement with VASP.", "r²SCAN puts the magnetic metals Cr, Fe and Co too low in energy beside many of their compounds, so one that has been made can seem unstable, most of all where that element is among its competing phases.", "r²SCAN can give a metal moments that are too large, or that the real one lacks, and can choose the wrong order."], "caution": "The crystal's structure or ground state is in some doubt; see the notes after the results.", "structure": {"cell": {"a": 4.958, "b": 3.982, "c": 7.231}, "sites": [["Ho", "2e", 0.25, 0, 0.2882], ["Co", "2b", 0, 0.5, 0], ["Co", "2e", 0.25, 0, 0.9161], ["In", "2f", 0.25, 0.5, 0.6461]], "relaxed_in": "r²SCAN", "starting_structure": "a calculated one from the Materials Project", "slab": {"atoms": 16, "thickness_A": 14.5, "surface_cell": {"a": 3.98, "b": 4.96, "gamma": 90.0}}}, "values": {"surface_energy_J_per_m2": 0.95, "work_function_eV": 4.08, "tensile_surface_stress_averaged_over_directions_N_per_m": 0.7, "outer_atoms_move_out_from_slab_middle_A": {"In": -0.05}, "moment_within_spheres_of_topmost_atoms_μB": {"Co": 1.76}, "their_moment_within_spheres_in_the_crystal_μB": {"Co": 1.69}}, "ground_state": {"method": "r²SCAN", "program": "our DFT code", "energy_above_hull_meV_per_atom": 4, "magnetic_order_without_4f_moments": "antiferromagnetic", "kind_of_order_is_decided_in_this_method": false}, "notes_on_the_results": {"notes": ["The remaining notes are on the crystal's structure and ground state.", "The magnetic order is undecided, since the lowest states are too close to rank with confidence."]}, "run_times": {"this_property": ["The learned potential PET-OMat, first guess at the structure, which DFT may not use (16 atoms): 7 s on 4 vCPUs (AMD EPYC).", "The learned potential PET-OMat, screening and relaxations of candidate slabs, 3 runs (at most 96 atoms): from 60 s (1 face) to 4.2 min (13 faces) on 16 vCPUs (AMD EPYC), summing to 7.2 min.", "Our DFT code, r²SCAN relaxation in a fixed cell, 4 runs (spin-polarised, cell with vacuum): from 53 s (16 atoms, 80 k-points, 4 steps) to 8.2 min (48 atoms, 30 k-points, 8 steps) on 16 vCPUs (AMD EPYC), summing to 17 min.", "Our DFT code, r²SCAN single point, 7 runs (spin-polarised): from 41 s (16 atoms, 770 k-points) to 12 min (48 atoms, 56 k-points, cell with vacuum) on 16 vCPUs (AMD EPYC), summing to 31 min.", "Together these used 15 vCPU-hours.", "These runs were for 4 cuts of its faces together."]}}